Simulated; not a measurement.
{"formula": "Mn2Nb3VO12", "space_group": "Pc", "property": "refractive index and optical absorption", "method": {"name": "r²SCAN+U by independent particles, moved to HSE06's gap, without excitons, local fields, phonons or spin–orbit coupling", "program": "dft", "known_error": "We have no test on magnets, and in our tests on 54 other crystals with direct gaps over 1.2 eV, it missed the refractive index measured below the gap by 3% on average."}, "notes": ["In a magnet one shift for all transitions is crude, and those within an ion's own shell, which colour many such crystals, are missing.", "The onsets share the error of HSE06's gap. In our tests on 44 magnetic insulators of 3d metals, HSE06 missed the measured gap, mostly an edge of absorption, by 0.7 eV on average, and was usually too wide.", "Coordinates of k are in the reciprocal axes of the conventional cell.", "The remaining notes are on the crystal's structure and ground state.", "In our tests on oxides of divalent Mn or Ni, the gap in r²SCAN with a U was mostly too narrow, by up to 1.8 eV.", "r²SCAN+U can choose the wrong magnetic order, or give one to a crystal that really has none."], "caution": "The crystal's structure or ground state is in some doubt; see the notes after the results.", "values": {"refractive_index_at_long_wavelengths": 2.39, "electronic_permittivity": 5.69, "refractive_index_at_589_nm": 2.62, "refractive_index_at_589_nm_by_polarisation": {"perpendicular to the bc plane": 2.52, "along b": 2.6, "along c": 2.73}, "birefringence_at_long_wavelengths": 0.142, "birefringence_at_589_nm": 0.209, "abbe_number": null, "onset_of_direct_absorption_at_1_per_μm_eV": 2.29, "onset_above_band_gap_eV": 0.03, "onset_of_direct_absorption_at_10_per_μm_eV": 2.42, "direct_absorption_at_589_nm_per_μm": 0, "efficiency_of_an_ideal_solar_cell_0.5_μm_thick_by_direct_absorption_percent": 16.1}, "structure": {"cell": {"a": 5.746, "b": 5.011, "c": 15.339, "beta": 111.32}, "sites": [["Mn", "2a", 0, 0.0055, 0], ["Mn", "2a", 0.3647, 0.4969, 0.5016], ["Nb", "2a", 0.0193, 0.4957, 0.1628], ["Nb", "2a", 0.3366, 0.012, 0.8359], ["Nb", "2a", 0.7088, 0.486, 0.3356], ["V", "2a", 0.6589, 0.0053, 0.659], ["O", "2a", 0.055, 0.1654, 0.2447], ["O", "2a", 0.1388, 0.3534, 0.0789], ["O", "2a", 0.2193, 0.1593, 0.9194], ["O", "2a", 0.3113, 0.3419, 0.7543], ["O", "2a", 0.3962, 0.1439, 0.5878], ["O", "2a", 0.4898, 0.3068, 0.4009], ["O", "2a", 0.5726, 0.1511, 0.2509], ["O", "2a", 0.6737, 0.2954, 0.0995], ["O", "2a", 0.685, 0.1953, 0.9006], ["O", "2a", 0.7942, 0.3298, 0.7408], ["O", "2a", 0.8696, 0.1827, 0.5978], ["O", "2a", 0.9917, 0.339, 0.418]], "relaxed_in": "r²SCAN+U (U = 1.7 eV on Mn and 1 eV on V)", "starting_structure": "a calculated one from the Open Quantum Materials Database"}, "ground_state": {"method": "r²SCAN+U", "program": "dft", "energy_above_hull_meV_per_atom": 10, "magnetic_order": "ferromagnetic", "kind_of_order_is_decided_in_this_method": false}, "notes_on_the_results": {"notes": ["Every transition is moved up by 0.90 eV, which makes the least direct gap 2.29 eV, as in HSE06. The band gap in HSE06 is 2.25 eV, and without phonons nothing is absorbed between the two.", "The transition across r²SCAN+U's least direct gap, at a point near k = (0.37, 0.33, −0.22), is weak: its Kane energy 2|p|²/m is 0.05 eV, as a mean over polarisations. The first transition at that point whose mean Kane energy is 1 eV or more lies 3.02 eV higher.", "The polarisations' onsets lie close together: their spread, from where one reaches 1 per μm to where all do, is 0.05 eV.", "Up to 9 eV, the mean ε₂, smoothed by 0.1 eV, has peaks of 2.5 at 3.0 eV and 6.4 at 6.6 eV.", "The mean index rises by 0.0944 from 656 to 486 nm, for an Abbe number of 17.2, which doesn't count, since the crystal absorbs at or near those wavelengths.", "Sunlight (AM1.5G) offers 9.7 mA/cm² above the band gap of 2.25 eV, of which a film 500 nm thick on a mirror, with no reflection at its front, absorbs 9.0. With only the radiative loss of a perfect absorber with that gap, a film's efficiency would be 16.1%.", "The remaining notes are on the crystal's structure and ground state.", "The magnetic order is undecided, since the lowest states are too close to rank with confidence.", "The gap depends on the order: in r²SCAN+U and on the same k-points, another state, with opposed spins and no net moment, has a gap that is 0.07 eV wider."]}, "run_times": {"this_property": ["HSE06 single point with band energies (36 atoms, 18 k-points, bands at 9 k-points, spin-polarised): 3.5 min on 16 vCPUs (Intel Xeon).", "r²SCAN+U single point with independent-particle optics (36 atoms, 96 k-points, 319 bands, k·p interpolation between the k-points, spin-polarised): 6.7 min on 16 vCPUs (Intel Xeon).", "r²SCAN+U single point with independent-particle optics (36 atoms, 96 k-points, 1 k-point for the optics, 105 empty bands, spin-polarised): 4.0 min on 16 vCPUs (Intel Xeon).", "Together these used 3.8 vCPU-hours."]}}